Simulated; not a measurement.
{"formula": "TmNiSb", "space_group": "F-43m", "property": "relaxed structure and formation energy", "method": {"name": "r²SCAN", "program": "our DFT code", "known_error": "On compounds of trivalent lanthanides with 4f in the core in our tests, it missed measured volumes by 1.5% and five formation enthalpies by 0.1 eV per atom on average. Its competing phases and elements may have used one too. Put on one zero, their energies agreed within 0.13 meV per atom in nine of ten, but about one magnetic run in fifty ended in another state."}, "notes": ["A learned potential took the relaxation's first steps, and DFT finished it. No distortion of lower symmetry was looked for, except any that an order of spins or orbitals brings, so the crystal may be unstable against one.", "The values with spin–orbit coupling rest on a further run, with no atom moved. All the others leave it out.", "The hull is built from a list of measured and predicted phases of these elements, in the same method. Most of those were relaxed by a learned potential and then loosely by DFT, which in a few left the potential's cell as it was.", "Tm is calculated as trivalent, with its 4f electrons held in the core, so their moment and levels are left out. Its PAW file is pslibrary's, regenerated with an added f projector that was set by agreement with VASP.", "Its values with spin–orbit coupling are our DFT code's without it, plus the changes that VASP finds in r²SCAN, since our DFT code can't add it with our PAW files that hold 4f electrons in the core."], "caution": "Some of these results are doubtful; see the notes after them.", "values": {"formation_energy_eV_per_atom": -1.009, "energy_above_hull_meV_per_atom": 0, "band_gap_eV": 0.36, "gap_is_direct": false, "least_direct_gap_eV": 1.31, "density_g_per_cm3": 9.52, "volume_Å3_per_atom": 20.32, "magnetic_order_without_4f_moments": "none", "formation_energy_with_spin_orbit_eV_per_atom": -1.006, "band_gap_with_spin_orbit_eV": 0.35, "least_direct_gap_with_spin_orbit_eV": 1.23, "dimensions_of_bonding": 3, "is_polar": false, "nearest_neighbours_Å": {"Ni–Sb": 2.71, "Tm–Ni": 2.71}, "neighbours": {"Tm": "4 Ni at 2.71 Å and 6 Sb at 3.12 Å", "Ni": "4 Tm at 2.71 Å and 4 Sb at 2.71 Å", "Sb": "4 Ni at 2.71 Å and 6 Tm at 3.12 Å"}, "lowest_mixture_of_other_formulas": [{"formula": "Tm2NiSb2", "space_group": "P6_3mc", "share_of_atoms": 0.833, "formation_energy_eV_per_atom": -1.061, "structure_is_by_analogy": true}, {"formula": "Ni", "share_of_atoms": 0.167}], "energy_above_that_mixture_meV_per_atom": -125}, "measured": ["Measured at an unlisted temperature: a = 6.241 Å (Rare Earths in Modern Science and Technology, (Rare Earth Res. Conf.) 2, 642, 1974; COD 1523481). The relaxed volume is 0.3% larger.", "Measured: band gap 0.26 eV (polycrystal, 97% dense, Arrhenius fit of the intrinsic resistivity above 750 K).", "Measured: volume 20.26 Å³/atom (diffraction)."], "structure": {"cell": {"a": 6.247}, "sites": [["Tm", "4a", 0, 0, 0], ["Ni", "4c", 0.25, 0.25, 0.25], ["Sb", "4b", 0.5, 0.5, 0.5]], "relaxed_in": "r²SCAN", "before_relaxation": {"source": "a measured one from the Crystallography Open Database", "space_group": "F-43m", "cell": {"a": 6.241}, "sites": [["Tm", "4a", 0, 0, 0], ["Ni", "4c", 0.25, 0.25, 0.25], ["Sb", "4b", 0.5, 0.5, 0.5]]}}, "notes_on_the_results": {"notes": ["With a gap as narrow as this crystal's, r²SCAN can put the wrong valley lowest, as it does in Ge.", "The formation energy is relative to hcp Tm (with weak ferromagnetic 5d moments in r²SCAN; another order or stacking of that metal may lie slightly lower), ferromagnetic fcc Ni and rhombohedral Sb.", "Learned potentials relaxed some other structures of this formula and put them higher, and DFT didn't calculate them. The nearest is in space group P6_3/mmc, and is estimated to lie about 65 meV per atom higher.", "The relaxed crystal is itself among the listed phases, one from the Materials Project, and the Materials Project or the COD lists a sample in its space group.", "Formation energies here have false steps from one lanthanide to the next. The energy above the hull mostly cancels these steps. These calculations overstate the lanthanides' contraction. In our r²SCAN tests against measured cells, insulators' volumes were typically 2% too large with Pr or Nd and 1 to 2% too small with Dy to Tm, against 0.5% too large with Y, La or Lu.", "No moments survive from a start with parallel spins.", "The band gap is indirect, from Γ to X. The least direct gap lies at a point near k = (0.15, 0.05, 0). Here k is in the reciprocal axes of the conventional cell.", "In VASP's r²SCAN, the gap with spin–orbit coupling is 0.35 eV, against 0.37 eV without it.", "Without spin–orbit coupling, a narrow gap in r²SCAN of a compound of Sb, Te, Hg or Tl can be too wide as well as too narrow."]}, "run_times": {"relaxation_and_ground_state": ["Our DFT code, r²SCAN single point, 5 runs (3 atoms): from 3 s (6×6×6 k-mesh, spin-polarised, light settings) to 6 s (9×9×9 k-mesh) on 4 vCPUs (AMD EPYC), summing to 24 s.", "Our DFT code, r²SCAN relaxation (3 atoms, 7×7×7 k-mesh, 4 steps): 7 s on 4 vCPUs (AMD EPYC).", "Our DFT code, r²SCAN single point with band energies, 5 runs (3 atoms, 7×7×7 k-mesh): from 4 s (bands at 73 k-points) to 6 s (bands at 15 k-points) on 4 vCPUs (AMD EPYC), summing to 27 s."]}}